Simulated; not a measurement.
{"formula": "Y2ZnO4", "space_group": "C2/m", "property": "point defect", "of": {"defect": "O vacancy", "site": ["O", "4i", 0.0809, 0, 0.6544]}, "method": {"name": "r²SCAN supercell at one k-point, searched from several starting structures in PBEsol, corrected for its size, and set against HSE06's band edges", "program": "VASP 6.6.1, with our DFT code for the band edges and the permittivity, and pydefect 0.10.1 for the correction", "known_error": "Seven anion vacancies' levels were 0.6 eV from measured ones on average; formation energies were 0.5 eV off for Schottky and Frenkel pairs, nearly all in halides, and a like calculation of neutral oxygen vacancies was 0.8 eV off."}, "notes": ["The remaining notes are on the crystal's structure and ground state.", "The gap in r²SCAN is typically 20 to 30% too narrow, by our tests."], "caution": "Some of these results are doubtful; see the notes after them.", "structure": {"cell": {"a": 13.357, "b": 3.541, "c": 9.724, "beta": 121.08}, "sites": [["Y", "4i", 0.1132, 0, 0.4517], ["Y", "4i", 0.3433, 0, 0.1874], ["Zn", "4i", 0.349, 0, 0.7898], ["O", "4i", 0.0809, 0, 0.6544], ["O", "4i", 0.2548, 0, 0.3677], ["O", "4i", 0.298, 0, 0.9326], ["O", "4i", 0.4546, 0, 0.7211]], "relaxed_in": "r²SCAN", "starting_structure": "a guess, made by putting other elements into another crystal's structure, and relaxing or resizing it with learned potentials"}, "values": {"host_band_gap_eV": 4.63, "stable_charges": [2, 1, 0], "further_charges_may_be_stable": true, "transition_levels": [{"charges": "+2/+1", "above_valence_band_eV": 3.59, "below_conduction_band_eV": 1.04}, {"charges": "+1/0", "above_valence_band_eV": 4.16, "below_conduction_band_eV": 0.47}], "formation_energy_with_fermi_level_at_valence_band_top_eV": {"+2": -4.33, "+1": -0.74, "0": 3.42}, "formation_energy_with_fermi_level_in_mid_gap_eV": 0.3, "growth_for_these_energies": {"favours_the_defect": "most", "chemical_potentials_from_elements_at_0_K_eV": {"O": -3.27}, "in_equilibrium_with": ["the phases into which the crystal would decompose, in its place", "elemental Zn", "solid ZnO from the Materials Project"]}, "opposite_growth": {"chemical_potentials_from_elements_at_0_K_eV": {"O": -1.1}, "in_equilibrium_with": ["the phases into which the crystal would decompose, in its place", "O₂ gas at 1000 K and 1 bar"], "adds_to_formation_energy_eV": 2.17}, "unpaired_electrons": {"+2": 0, "+1": 1, "0": 0}, "capture_of_a_carrier": {"charge_before": 1, "captures": "hole", "zero_phonon_line_eV": 3.59, "relaxation_energy_eV": 1.21, "mean_phonon_energy_meV": 45, "huang_rhys_factor": 27.0, "classical_barrier_to_nonradiative_capture_eV": 1.17, "emission_peak_if_radiative_eV": 2.38, "emission_width_at_300_K_eV": 0.66}}, "ground_state": {"method": "r²SCAN", "program": "our DFT code", "energy_above_hull_meV_per_atom": 63, "magnetic_order": "none"}, "notes_on_the_results": {"notes": ["Charges from +2 to 0 were calculated, in a supercell of 70 atoms whose images lie 9.7 Å apart. There, at one mean-value k-point, away from Γ, VASP relaxed eight defect structures with PBEsol, and then, with r²SCAN, the best at each charge that the defect held. A relaxation stops, often at its first step in the second functional, once it is predicted to gain under 4 meV more in the first or 8 meV in the second, and that gain is counted. One that runs out of steps may have up to 50 meV left. The size correction (after Kumagai and Oba) uses a static permittivity of 11 to 25 by axis. Of three sites it is on the one that is lowest at a charge of +2, by 0.70 and 1.28 eV in PBEsol. Its other charges were started only there, and on another site its levels may differ. Of the four sites that O has, only three were calculated.", "Aligned by the mean electrostatic potential, HSE06's valence-band top lies 0.76 eV below r²SCAN's, and its conduction-band bottom 0.33 eV above r²SCAN's, whose gap is 3.53 eV with the supercell's settings. Unless it is said below, a deep level stays put while those edges move, so its depth changes by that edge's shift.", "At a charge of +2, its 4 nearest Y (at first 2.23 Å away) move about 0.2 Å outwards, and its nearest O (at first 2.64 Å away) moves about 0.25 Å inwards. At a charge of +1, with one unpaired electron and 73% of the atoms' spin on four Y, its 4 nearest Y (at first 2.23 Å away) move about 0.1 Å outwards, and its nearest O (at first 2.64 Å away) moves about 0.1 Å inwards. At a charge of 0, its 4 nearest Y (at first 2.23 Å away) move about 0.05 Å outwards, and its nearest O (at first 2.64 Å away) moves about 0.05 Å inwards.", "These energies put the crystal 63 meV per atom above its competing phases of other formulas, so it is taken as level with them, which narrows the chemical potentials' range or fixes them.", "At a charge of +1 the defect can capture a hole from the valence-band top, which frees 3.59 eV. The atoms then move, by 3.9 amu^½ Å in mass-weighted distance, and give 1.21 eV to phonons, so the emission peaks at 2.38 eV. Of that relaxation, 0.42 eV is the correction for the cell's size, mostly for the ions' polarisation beyond it. The motion and its forces are only those within the cell. By the forces that set off that motion, the phonons' mean energy is 45 meV, and so the Huang–Rhys factor is 27. That makes the band 0.55 eV wide at half its height in the cold, and 0.66 eV at 300 K. The two states' parabolas cross 1.2 eV up, which is the classical barrier to capture without light. Any error in HSE06's gap passes into these energies. Stiff modes rule the phonons' mean energy, so the Huang–Rhys factor is a lower bound. The hole is taken from its band's edge, though by this method it first traps itself in this crystal, by 0.57 eV, which would lower the zero-phonon line by as much. In our tests in GaN, this method's emission peaks were 0.15 to 0.9 eV too low.", "No run was made at a negative charge, since the search stops where PBEsol shows no level of the defect's own for more electrons, so such a state isn't ruled out.", "O₂ is taken as no richer than at 1000 K and 1 bar, and all else is at 0 K. With the Fermi level less than 2.17 eV above the valence-band top its energy is below zero, so it would form until it had pushed the Fermi level back. No growth is in equilibrium with so unstable a crystal. Its own atoms' chemical potentials are on average 0.06 eV higher than those that are used, and one element's may be many times that, which would shift the formation energies, but not the levels.", "HSE06 often makes so wide a gap too narrow, by a few tenths of an eV or, in the widest, by over 2 eV, so levels may lie further from one edge or both than is given, and one just inside the true gap may be missed. The edges' error also passes into the formation energies of charged states, and of those with a shallow or localised carrier."]}, "run_times": {"this_property": ["Our DFT code, r²SCAN single point (14 atoms, 54 k-points): 9 s on 4 vCPUs (Intel Xeon).", "Our DFT code, HSE06 single point with band energies (14 atoms, 36 k-points, bands at 2 k-points): 43 s on 16 vCPUs (Intel Xeon).", "Our DFT code, r²SCAN single point with band energies (14 atoms, 108 k-points, bands at 4 k-points): 16 s on 4 vCPUs (Intel Xeon).", "Our DFT code, r²SCAN DFPT Γ-point phonons, permittivity and Born charges with their ground state (14 atoms, 54 k-points, further k-points of its own for the field's response): 34 s on 16 vCPUs (AMD EPYC).", "pydefect, finite-size charge corrections, 10 runs: 2 s each on 4 vCPUs, summing to 20 s.", "Its runs, timed or not, include those on the perfect crystal, and any on an element, but not those behind its hull of competing phases."]}}